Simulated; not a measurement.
{"formula": "Mg5(BO3)3F", "space_group": "Pnma", "property": "point defect", "of": {"defect": "F on O's site", "site": ["O", "8d", 0.0079, 0.1352, 0.8112]}, "method": {"name": "DD-RSH-CAM supercell at one k-point, with the atoms held where r²SCAN left them after a search in PBEsol, and corrected for its size", "program": "VASP 6.6.1, with our DFT code for the band gap and the permittivities, and pydefect 0.10.1 for the correction"}, "notes": ["Only the nearest neighbours are listed, so longer bonds may be left out.", "In our tests on nine oxides of Zn, Cd or main-group metals, DD-RSH-CAM's gap was always wider than the measured one, by 0.7 eV on average. So this gap may be too wide, and levels may lie nearer one edge or both than is given.", "The remaining notes are on the crystal's structure and ground state.", "The gap in r²SCAN is typically 20 to 30% too narrow, by our tests."], "caution": "Some of these results are doubtful; see the notes after them.", "structure": {"cell": {"a": 10.046, "b": 14.822, "c": 4.528}, "sites": [["Mg", "4c", 0.0808, 0.25, 0.0027], ["Mg", "8d", 0.1312, 0.0571, 0.4996], ["Mg", "8d", 0.1515, 0.6487, 0.4891], ["B", "4c", 0.2223, 0.25, 0.4538], ["B", "8d", 0.0743, 0.576, 0.0354], ["O", "4c", 0.2537, 0.25, 0.7486], ["O", "8d", 0.0079, 0.1352, 0.8112], ["O", "8d", 0.0542, 0.5546, 0.7431], ["O", "8d", 0.1845, 0.5455, 0.194], ["O", "8d", 0.2007, 0.171, 0.2975], ["F", "4c", 0.4427, 0.25, 0.1849]], "relaxed_in": "r²SCAN", "starting_structure": "a calculated one from the Materials Project"}, "values": {"host_band_gap_eV": 9.85, "stable_charges": [1, -1], "transition_levels": [{"charges": "+1/-1", "above_valence_band_eV": 6.98, "below_conduction_band_eV": 2.87}]}, "ground_state": {"method": "r²SCAN", "program": "our DFT code", "energy_above_hull_meV_per_atom": 0, "magnetic_order": "none"}, "notes_on_the_results": {"notes": ["Charges from +1 to −1 were calculated, in a supercell of 144 atoms whose images lie 9.1 Å apart. There, at one mean-value k-point, away from Γ, VASP relaxed twelve defect structures with PBEsol, and then, with r²SCAN, the best at each charge that the defect held. A relaxation stops, often at its first step in the second functional, once it is predicted to gain under 4 meV more in the first or 8 meV in the second, and that gain is counted. One that runs out of steps may have up to 50 meV left. The size correction (after Kumagai and Oba) uses a static permittivity of 6.5 to 7.2 by axis. Of three sites it is on the one that is lowest at a charge of +1, by 0.14 and 0.26 eV in PBEsol. Its other charges were started only there, and on another site its levels may differ. Of the five sites that O has, only three were calculated.", "VASP then ran DD-RSH-CAM on three of the defect's structures and on the perfect cell, with the atoms held. Those are the states that were stable in r²SCAN or might become so, and the hybrid hasn't tested any other charge. The valence-band top is the perfect cell's highest level, moved by r²SCAN's step from its k-point to the true top, and the gap of 9.8 eV is DD-RSH-CAM's by our DFT code. DD-RSH-CAM's share of exact exchange falls from 100% at short range to 38% at long range, which is the inverse of the crystal's electronic permittivity, and is half way between at 0.3 Å.", "As the Fermi level rises through the gap, the defect's charge goes from +1 to −1. (+1/−1) lies 6.98 eV above the valence-band top and 2.87 eV below the conduction-band bottom. It takes more than one electron at once (negative U), and there the charge 0 lies 0.57 eV higher.", "Counting from the valence-band top, the study from r²SCAN's energies, in HSE06's gap of 7.3 eV, has (+1/−1) at 5.01 eV. That puts (+1/−1) 2.26 eV below HSE06's conduction-band bottom.", "At a charge of +1, it has 1 B at 1.50 Å and 2 Mg at 2.19 to 2.31 Å, where O had 1 B at 1.39 Å and 2 Mg at 2.04 to 2.11 Å. At a charge of −1, it has 3 Mg at 1.95 to 2.21 Å, where O had 1 B at 1.39 Å and 3 Mg at 2.04 to 2.21 Å (of which 1 B is now 2.46 Å away), and lies 0.4 Å off the site, and one B atom has moved 0.8 Å away from the defect's site.", "At a charge of −1, DD-RSH-CAM leaves a force of 1.0 eV/Å, net of any in the perfect cell, on an atom, so that state might gain up to some tenths of an eV by relaxing."], "on_the_method": {"known_error": "This sort of defect wasn't checked systematically, but donors' levels deeper than 0.1 eV were 0.4 eV from measured ones on average, and anion vacancies' 0.2 eV."}}, "run_times": {"this_property": ["Our DFT code, r²SCAN DFPT permittivity and Born charges with their ground state (72 atoms, 16 k-points, further k-points of its own for the field's response): 69 s on 16 vCPUs (AMD EPYC).", "Our DFT code, RPA@r²SCAN dielectric matrix at one q-point with its ground state (72 atoms, 2 k-points, 2,813 empty bands, 100 eV screening cutoff): 6.1 min on 16 vCPUs (AMD EPYC).", "Our DFT code, DD-RSH-CAM single point (72 atoms, 8 k-points): 2.9 min on 32 vCPUs (AMD EPYC).", "Our DFT code, DD-RSH-CAM's screened stand-in single point with band energies (72 atoms, 8 k-points, bands at 1 k-point): 3.5 min on 32 vCPUs (AMD EPYC).", "Our DFT code, r²SCAN single point (72 atoms, 16 k-points): 11 s on 16 vCPUs (AMD EPYC).", "Our DFT code, HSE06 single point with band energies (72 atoms, 8 k-points, bands at 1 k-point): 3.1 min on 32 vCPUs (AMD EPYC).", "Our DFT code, r²SCAN single point with band energies (72 atoms, 32 k-points, bands at 4 k-points): 20 s on 16 vCPUs (AMD EPYC).", "Our DFT code, r²SCAN DFPT Γ-point phonons, permittivity and Born charges with their ground state (72 atoms, 16 k-points, further k-points of its own for the field's response): 5.1 min on 16 vCPUs (AMD EPYC).", "pydefect, finite-size charge corrections, 13 runs: 2 to 4 s each on 4 vCPUs (AMD EPYC), summing to 36 s.", "Its runs, timed or not, include those on the perfect crystal, and the semilocal search for the defect's structures."]}}